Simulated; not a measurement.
{"material": "amorphous Si₀.₈Sn₀.₂O₁.₂₂N₀.₅₂ on GaN", "family": "amorphous insulators on GaN and silicon carbide", "design": {"channel": "GaN", "host": "Si", "guest": "Sn", "share": 0.2, "nitrogen": 0.3}, "what": "one cell of amorphous Si₀.₈Sn₀.₂O₁.₂₂N₀.₅₂", "formula": "Sn9N24O54Si36", "method": "Quenched from the melt with the learned potential PET-MAD, which also gave the vibrations, and relaxed with its cell in r²SCAN (our DFT code). The gap with vibrations is from one snapshot, so its difference from the gap at rest is noisy. A gap is at Γ. It passes over one filled level for every 20 anions, and up to as many empty ones that are spread over fewer than ten atoms. The optical permittivity is from r²SCAN in VASP.", "check_against_measurements": {"summary": "Barriers for holes were compared with 18 photoemission values from three groups, mostly of simple oxides on GaN. A change of insulator within one group's values was 0.63 eV off, against 1.03 eV for predicting no change, but among the metal oxides alone it was hardly better than predicting no change. Barriers for electrons failed the same check (1.6 eV off, no better than no change), and oxynitrides, the interface's own dipole and the other properties are unchecked.", "properties": {"barrier for holes": {"bar": "missed, with an error in a change of 0.63 eV, where 0.5 was allowed and predicting no change gives 1.03", "least_change_taken_as_resolved": "0.65 eV"}}, "failed": {"barrier for electrons": "an error in a change of 1.63 eV, against a bar of 0.50 and 1.60 for predicting no change"}}, "known_limit": "Against 12 measured cases on GaN and SiC, ten of this method's conduction edges were within about 0.8 eV, as often high as low. MgO's was about 3 eV too low, and that of an oxide of Al and Ti 1.5 eV too high. So a change in the barrier for electrons between insulators was no better than predicting none.", "caveats": ["By our own rule, a cell is partly crystallised if its cations' strongest Bragg peak is over half a perfect crystal's. Glassy ones have 0.15 to 0.4 of it, and some lie between.", "The hybrid's gaps of these glasses can miss those of real films by about 2 eV either way. Silica's is 9.9 eV against a measured 8.9 (Afanas'ev and Stesmans, 2000), and MgO's barriers on GaN are 2.3 eV for holes and 0.1 for electrons, against a measured 1.2 and 2.8 (Supardan and colleagues, 2019)."], "quench_ps": 13.8, "partly_crystallised": false, "density_g_cm3": 3.072, "optical_permittivity_zz": 2.99, "gap_ev": {"r2scan": 3.154, "hse06": 4.112, "dielectric_dependent_pbe0": 5.719, "dielectric_dependent_pbe0_with_vibrations": 4.497}, "cations": {"Si": {"anions_around": 4.0, "median_bond_angstrom": 1.648}, "Sn": {"anions_around": 3.667, "median_bond_angstrom": 2.085}}, "largest_force_left_ev_angstrom": 0.047, "structure_from_learned_potential": {"lattice_angstrom": [[12.156, 0.0, 0.0], [0.0, 12.156, 0.0], [0.0, 0.0, 12.156]], "sites_fractional": [["O", 0.7025, 0.1357, 0.0291], ["O", 0.4838, 0.9602, 0.784], ["N", 0.764, 0.9084, 0.184], ["O", 0.225, 0.9896, 0.1952], ["N", 0.0089, 0.9063, 0.1196], ["O", 0.4253, 0.9161, 0.5752], ["O", 0.4742, 0.5682, 0.9129], ["Si", 0.2168, 0.439, 0.7399], ["N", 0.7517, 0.5632, 0.5316], ["O", 0.7773, 0.7137, 0.6822], ["O", 0.1313, 0.999, 0.5248], ["N", 0.1921, 0.2153, 0.5564], ["N", 0.6472, 0.9629, 0.4047], ["N", 0.7869, 0.7808, 0.4672], ["Si", 0.4185, 0.3559, 0.7184], ["O", 0.5056, 0.2832, 0.7844], ["Si", 0.3128, 0.7307, 0.3744], ["Si", 0.5783, 0.9404, 0.8788], ["O", 0.1537, 0.8301, 0.6541], ["Sn", 0.8834, 0.2361, 0.5508], ["O", 0.1988, 0.8232, 0.0663], ["Si", 0.2624, 0.3269, 0.5343], ["Sn", 0.1447, 0.6139, 0.9091], ["Si", 0.816, 0.8417, 0.7132], ["Si", 0.3748, 0.8998, 0.4514], ["O", 0.9287, 0.7048, 0.0704], ["Si", 0.4255, 0.2663, 0.1575], ["O", 0.9227, 0.1909, 0.699], ["N", 0.6025, 0.8044, 0.8456], ["Si", 0.2075, 0.7119, 0.1412], ["Si", 0.8844, 0.5981, 0.0003], ["Si", 0.9909, 0.7709, 0.1688], ["O", 0.0917, 0.4203, 0.7761], ["O", 0.0714, 0.9607, 0.8139], ["Sn", 0.4522, 0.7842, 0.1058], ["O", 0.265, 0.498, 0.2393], ["Si", 0.1373, 0.8658, 0.5263], ["N", 0.8411, 0.3897, 0.5307], ["O", 0.4494, 0.4855, 0.7188], ["O", 0.2988, 0.3373, 0.7752], ["Si", 0.7503, 0.1197, 0.9006], ["N", 0.7308, 0.926, 0.6373], ["Si", 0.8889, 0.0862, 0.3888], ["N", 0.6114, 0.075, 0.2208], ["Sn", 0.3717, 0.0752, 0.6961], ["O", 0.6497, 0.399, 0.3977], ["Si", 0.7997, 0.4768, 0.6352], ["N", 0.9905, 0.5399, 0.9277], ["O", 0.8177, 0.4964, 0.3156], ["N", 0.2466, 0.8313, 0.4472], ["Si", 0.3249, 0.4899, 0.3582], ["Si", 0.5633, 0.4193, 0.2965], ["O", 0.8966, 0.4945, 0.7246], ["Si", 0.8993, 0.9414, 0.2051], ["Si", 0.9549, 0.2022, 0.827], ["N", 0.5794, 0.8246, 0.2156], ["O", 0.691, 0.4382, 0.7006], ["N", 0.9302, 0.8224, 0.2837], ["O", 0.2993, 0.7333, 0.2378], ["Si", 0.2813, 0.0755, 0.2824], ["O", 0.7841, 0.6334, 0.9158], ["O", 0.835, 0.5146, 0.0945], ["Si", 0.7644, 0.4615, 0.434], ["Si", 0.7374, 0.9121, 0.5013], ["N", 0.3907, 0.39, 0.0917], ["O", 0.6529, 0.4073, 0.9708], ["O", 0.026, 0.8041, 0.4809], ["O", 0.0819, 0.1716, 0.8496], ["Si", 0.1464, 0.0552, 0.8685], ["Si", 0.7224, 0.6949, 0.5602], ["O", 0.4143, 0.7032, 0.7409], ["O", 0.5932, 0.7277, 0.5692], ["O", 0.6879, 0.0132, 0.8576], ["O", 0.6873, 0.7721, 0.0291], ["O", 0.0848, 0.7486, 0.8446], ["Sn", 0.5333, 0.4844, 0.0456], ["O", 0.9471, 0.8477, 0.6888], ["O", 0.2755, 0.3808, 0.4122], ["Si", 0.4034, 0.5855, 0.7999], ["O", 0.1805, 0.1223, 0.3523], ["Si", 0.7232, 0.7545, 0.9015], ["N", 0.8992, 0.0727, 0.2507], ["O", 0.8829, 0.1176, 0.9059], ["Sn", 0.7962, 0.2018, 0.192], ["O", 0.1528, 0.0338, 0.0007], ["O", 0.2679, 0.0516, 0.8207], ["O", 0.9256, 0.3282, 0.868], ["Sn", 0.6439, 0.3532, 0.824], ["N", 0.778, 0.1697, 0.4237], ["Si", 0.9111, 0.8233, 0.419], ["O", 0.724, 0.2182, 0.8187], ["N", 0.262, 0.5536, 0.8078], ["Si", 0.3245, 0.5144, 0.1217], ["N", 0.6307, 0.4821, 0.1904], ["O", 0.2986, 0.6066, 0.4182], ["Si", 0.0645, 0.8431, 0.7539], ["O", 0.5192, 0.2993, 0.2516], ["O", 0.4361, 0.5955, 0.1299], ["N", 0.9902, 0.1526, 0.456], ["O", 0.3413, 0.1788, 0.2167], ["N", 0.4884, 0.2575, 0.5394], ["O", 0.4316, 0.7923, 0.391], ["O", 0.2259, 0.4364, 0.607], ["O", 0.7504, 0.6725, 0.2125], ["Si", 0.5812, 0.0934, 0.0816], ["Si", 0.1287, 0.1265, 0.477], ["Si", 0.6453, 0.9407, 0.2623], ["Si", 0.7579, 0.5394, 0.2016], ["O", 0.8154, 0.8361, 0.8487], ["Si", 0.1437, 0.9449, 0.0968], ["O", 0.4932, 0.1921, 0.0667], ["N", 0.4718, 0.2056, 0.4522], ["Sn", 0.5225, 0.8144, 0.6893], ["O", 0.8697, 0.9593, 0.4455], ["O", 0.5441, 0.9866, 0.0056], ["O", 0.4576, 0.4829, 0.3463], ["Sn", 0.6147, 0.1304, 0.3922], ["Si", 0.9713, 0.4463, 0.8251], ["O", 0.0934, 0.6967, 0.2075], ["N", 0.4043, 0.3115, 0.5822], ["Si", 0.7023, 0.784, 0.1593], ["N", 0.2324, 0.6039, 0.0549], ["O", 0.3675, 0.0072, 0.3662]]}, "structure_after_r2scan": {"lattice_angstrom": [[12.118, -0.04, -0.247], [-0.04, 12.145, 0.283], [-0.247, 0.283, 12.058]], "sites_fractional": [["O", 0.6968, 0.1397, 0.024], ["O", 0.4868, 0.9668, 0.7757], ["N", 0.7603, 0.9091, 0.1864], ["O", 0.2146, 0.9912, 0.2013], ["N", 0.0027, 0.909, 0.1182], ["O", 0.4374, 0.9161, 0.5672], ["O", 0.4753, 0.5786, 0.909], ["Si", 0.2163, 0.4397, 0.7448], ["N", 0.7528, 0.5583, 0.5303], ["O", 0.7884, 0.7074, 0.6809], ["O", 0.1349, 0.9927, 0.5108], ["N", 0.1919, 0.2073, 0.5614], ["N", 0.6432, 0.9586, 0.4], ["N", 0.7861, 0.7771, 0.4651], ["Si", 0.4189, 0.359, 0.7264], ["O", 0.5083, 0.286, 0.7958], ["Si", 0.3165, 0.7277, 0.3752], ["Si", 0.5777, 0.9409, 0.876], ["O", 0.159, 0.8307, 0.6559], ["Sn", 0.8828, 0.2277, 0.5484], ["O", 0.1921, 0.8284, 0.0684], ["Si", 0.2576, 0.3235, 0.5411], ["Sn", 0.1455, 0.6157, 0.9035], ["Si", 0.8203, 0.8361, 0.7117], ["Si", 0.3777, 0.8979, 0.4475], ["O", 0.9278, 0.7061, 0.0691], ["Si", 0.4229, 0.2673, 0.1508], ["O", 0.9148, 0.1835, 0.703], ["N", 0.6021, 0.8051, 0.844], ["Si", 0.2033, 0.7121, 0.1404], ["Si", 0.8854, 0.5976, 0.0031], ["Si", 0.9887, 0.7717, 0.1698], ["O", 0.0962, 0.4203, 0.7929], ["O", 0.0899, 0.9718, 0.8015], ["Sn", 0.4457, 0.7833, 0.1023], ["O", 0.2668, 0.4974, 0.238], ["Si", 0.142, 0.8599, 0.5235], ["N", 0.8389, 0.3819, 0.5387], ["O", 0.447, 0.4896, 0.719], ["O", 0.3021, 0.3415, 0.7867], ["Si", 0.751, 0.1162, 0.9022], ["N", 0.7268, 0.9166, 0.6334], ["Si", 0.8876, 0.0834, 0.3869], ["N", 0.6058, 0.0738, 0.214], ["Sn", 0.3629, 0.0783, 0.694], ["O", 0.6509, 0.3916, 0.3994], ["Si", 0.8037, 0.4722, 0.6379], ["N", 0.9898, 0.5411, 0.9308], ["O", 0.8201, 0.4908, 0.3202], ["N", 0.2507, 0.8243, 0.4478], ["Si", 0.3271, 0.486, 0.3599], ["Si", 0.563, 0.4145, 0.2953], ["O", 0.9074, 0.4987, 0.7202], ["Si", 0.8967, 0.9427, 0.2043], ["Si", 0.9517, 0.2025, 0.8302], ["N", 0.5771, 0.822, 0.2106], ["O", 0.6987, 0.4433, 0.7112], ["N", 0.9319, 0.8205, 0.2845], ["O", 0.3, 0.7301, 0.2371], ["Si", 0.2754, 0.0802, 0.2808], ["O", 0.778, 0.6299, 0.9196], ["O", 0.8381, 0.5139, 0.1012], ["Si", 0.7643, 0.457, 0.4373], ["Si", 0.7369, 0.9063, 0.4969], ["N", 0.3886, 0.3956, 0.0883], ["O", 0.6514, 0.4042, 0.9775], ["O", 0.0278, 0.7964, 0.4848], ["O", 0.0815, 0.1799, 0.8499], ["Si", 0.1536, 0.0671, 0.8682], ["Si", 0.7245, 0.6886, 0.5599], ["O", 0.416, 0.7094, 0.7266], ["O", 0.5963, 0.7203, 0.571], ["O", 0.6946, 0.0058, 0.863], ["O", 0.6923, 0.7747, 0.0295], ["O", 0.087, 0.7582, 0.8496], ["Sn", 0.5324, 0.4875, 0.0414], ["O", 0.9498, 0.8584, 0.6887], ["O", 0.2706, 0.3804, 0.4175], ["Si", 0.4029, 0.5926, 0.7915], ["O", 0.1812, 0.1335, 0.3499], ["Si", 0.7235, 0.7543, 0.9033], ["N", 0.8975, 0.0729, 0.2488], ["O", 0.8842, 0.1182, 0.9158], ["Sn", 0.7896, 0.2042, 0.1918], ["O", 0.1507, 0.0386, 0.0004], ["O", 0.2786, 0.0771, 0.8336], ["O", 0.9208, 0.3281, 0.8665], ["Sn", 0.6513, 0.3506, 0.8317], ["N", 0.7757, 0.1633, 0.4192], ["Si", 0.9112, 0.8186, 0.4199], ["O", 0.7222, 0.2131, 0.8121], ["N", 0.261, 0.56, 0.8013], ["Si", 0.3254, 0.5182, 0.1209], ["N", 0.6302, 0.481, 0.1899], ["O", 0.308, 0.6013, 0.4199], ["Si", 0.0711, 0.8523, 0.7518], ["O", 0.5188, 0.2947, 0.25], ["O", 0.4382, 0.5984, 0.1271], ["N", 0.9896, 0.1503, 0.4557], ["O", 0.3368, 0.1801, 0.2087], ["N", 0.4857, 0.2579, 0.549], ["O", 0.4338, 0.7944, 0.3871], ["O", 0.2151, 0.429, 0.6111], ["O", 0.7508, 0.67, 0.2151], ["Si", 0.5749, 0.0966, 0.0735], ["Si", 0.1295, 0.125, 0.4742], ["Si", 0.6412, 0.9393, 0.2581], ["Si", 0.759, 0.5375, 0.2035], ["O", 0.8198, 0.8295, 0.8477], ["Si", 0.1371, 0.9476, 0.0977], ["O", 0.4876, 0.1974, 0.0596], ["N", 0.4644, 0.2117, 0.4614], ["Sn", 0.5326, 0.8188, 0.6808], ["O", 0.8704, 0.9544, 0.4449], ["O", 0.5393, 0.9914, 0.9975], ["O", 0.4586, 0.4736, 0.3461], ["Sn", 0.6051, 0.1272, 0.3905], ["Si", 0.9734, 0.4474, 0.83], ["O", 0.0927, 0.6951, 0.2093], ["N", 0.4, 0.3107, 0.5931], ["Si", 0.7006, 0.784, 0.161], ["N", 0.2301, 0.6092, 0.0537], ["O", 0.3663, 0.0108, 0.3647]]}, "run_times": ["r²SCAN and HSE06 on the channel's crystal in our DFT code (4 atoms): 11 s on 16 vCPUs (Intel Xeon).", "melt, quench and vibrations of the glass with PET-MAD, 6 runs (123 atoms): 2,297 to 3,417 s each on 4 vCPUs (AMD EPYC).", "r²SCAN relaxation of the glass in our DFT code, 4 runs (123 atoms): 362 to 623 s each on 16 vCPUs (Intel Xeon).", "levels of the glass in our DFT code, once with HSE06 and twice with dielectric-dependent PBE0, 4 runs (123 atoms): 435 to 542 s each on 16 vCPUs (Intel Xeon).", "r²SCAN relaxation of the glass in our DFT code, with no result, 2 runs: 536 to 1,487 s each on 16 vCPUs (Intel Xeon).", "melt and quench of the insulator on the channel with PET-MAD, 10 runs (299 atoms): 1,091 to 2,646 s each on 16 vCPUs (AMD EPYC, Intel Xeon).", "r²SCAN relaxation of the stack in our DFT code, 10 runs (389 atoms): 500 to 1,036 s each on 16 vCPUs (Intel Xeon)."]}